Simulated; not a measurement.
{"formula": "BaZnBe2O4", "space_group": "P-62c", "property": "band gap", "method": {"name": "HSE06, without phonons or spin–orbit coupling, but for the values that name the coupling", "program": "dft", "known_error": "In our tests on crystals other than halides to which it gave 4 to 6 eV, HSE06 missed 14 measured band gaps by 0.4 eV on average, nearly always too narrow, and 28 edges of absorption by as much, either way."}, "values": {"band_gap_eV": 4.38, "gap_type": "direct", "valence_top_at": "Γ", "conduction_bottom_at": "Γ", "least_direct_gap_eV": 4.38, "band_gap_with_spin_orbit_eV": 4.37}, "structure": {"cell": {"a": 4.922, "c": 9.194}, "sites": [["Ba", "2c", "1/3", "2/3", 0.25], ["Zn", "2a", 0, 0, 0], ["Be", "4f", "1/3", "2/3", 0.574], ["O", "2d", "2/3", "1/3", 0.25], ["O", "6g", 0.3806, 0, 0]], "relaxed_in": "r²SCAN", "starting_structure": "a calculated one, made by putting other elements into a structure from the Materials Project or the Crystallography Open Database and relaxing it with the learned potential PET-OMat"}, "ground_state": {"method": "r²SCAN", "program": "dft", "energy_above_hull_meV_per_atom": 41, "band_gap_eV": 3.27, "magnetic_order": "none"}, "notes_on_the_results": {"notes": ["The gap with spin–orbit coupling is HSE06's, less the 0.01 eV that the coupling takes from the gap in r²SCAN on this structure."]}, "run_times": {"this_property": ["HSE06 single point with band energies (16 atoms, 32 k-points, bands at 1 k-point): 17 s on 16 vCPUs (AMD EPYC).", "r²SCAN+SOC single point with band energies (16 atoms, 75 k-points, with a search for the band edges over many further k-points): 29 s on 16 vCPUs (Intel Xeon).", "Together these used 12 vCPU-minutes.", "Of these, the runs added for a study of the band edges with spin–orbit coupling (methods run: r²SCAN+SOC) used 7.7 vCPU-minutes.", "A calculation may also rest on runs that weren't added for it."]}}